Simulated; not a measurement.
{"formula": "Y6PN2S3", "space_group": "C2/m", "property": "Bader charges", "method": {"name": "r²SCAN, with Bader's analysis of the density", "program": "our DFT code", "known_error": "In our tests on over 100 crystals, our DFT code's and VASP's mean charges of an element differed by 0.01 e in the median, and by about 0.3 e at most, in perchlorates, where our DFT code's match a calculation with all the electrons."}, "notes": ["A Bader charge is not an oxidation state: in a salt it's usually smaller, and in an alloy it also counts how the atoms share the space.", "Our own script averages the atoms' charges, and gives any maximum of the density on a bond between two like atoms of a non-metal or metalloid to those atoms.", "Electrons between the atoms, as in an electride, count as an atom's unless the density has a maximum there."], "values": {"mean_charges_e": {"Y": 1.8, "P": -2.0, "N": -2.07, "S": -1.55}, "mean_basin_volumes_Å3": {"Y": 14.6, "P": 27.4, "N": 18.1, "S": 26.5}}, "structure": {"cell": {"a": 16.621, "b": 3.74, "c": 7.684, "beta": 104.85}, "sites": [["Y", "4i", 0.1691, 0, 0.1184], ["Y", "4i", 0.1779, 0, 0.5625], ["Y", "4i", 0.4846, 0, 0.7432], ["P", "2a", 0, 0, 0], ["N", "4i", 0.329, 0, 0.6614], ["S", "2c", 0, 0, 0.5], ["S", "4i", 0.3364, 0, 0.1686]], "relaxed_in": "r²SCAN", "starting_structure": "a calculated one from the Alexandria database"}, "ground_state": {"method": "r²SCAN", "program": "our DFT code", "energy_above_hull_meV_per_atom": 65, "magnetic_order": "none"}, "run_times": {"this_property": ["Our DFT code, r²SCAN single point with Bader charges (12 atoms, 450 k-points): 14 s on 16 vCPUs (AMD EPYC)."]}}